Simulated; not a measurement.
{"formula": "K2HfH6", "space_group": "P-62m", "property": "point defect", "of": {"defect": "Hf on K's site"}, "method": {"name": "r²SCAN supercell at one k-point, searched from several starting structures in PBEsol, corrected for its size, and set against HSE06's band edges", "program": "VASP 6.6.1, with our DFT code for the band edges and the permittivity, and pydefect 0.10.1 for the correction"}, "notes": ["Charges from +3 to −3 were calculated, in a supercell of 81 atoms whose images lie 9.8 Å apart. There, at one mean-value k-point, away from Γ, VASP relaxed 31 defect structures with PBEsol, and then, with r²SCAN, the best at each charge that the defect held. A relaxation stops, often at its first step in the second functional, once it is predicted to gain under 4 meV more in the first or 8 meV in the second, and that gain is counted. One that runs out of steps may have up to 50 meV left. The size correction (after Kumagai and Oba) uses a static permittivity of 5.9 to 8.9 by axis.", "The remaining notes are on the crystal's structure and ground state.", "The gap in r²SCAN is typically 20 to 30% too narrow, by our tests."], "caution": "Some of these results are doubtful; see the notes after them.", "structure": {"cell": {"a": 6.318, "c": 3.257}, "sites": [["K", "2c", "1/3", "2/3", 0], ["Hf", "1b", 0, 0, 0.5], ["H", "3f", 0.1972, 0, 0], ["H", "3g", 0.6916, 0, 0.5]], "relaxed_in": "r²SCAN", "starting_structure": "a guess, made by putting other elements into another crystal's structure, and relaxing or resizing it with learned potentials"}, "values": {"host_band_gap_eV": 4.88, "stable_charges": [3, 2, 1, 0, -1], "transition_levels": [{"charges": "+3/+2", "above_valence_band_eV": 2.61, "below_conduction_band_eV": 2.27}, {"charges": "+2/+1", "above_valence_band_eV": 3.36, "below_conduction_band_eV": 1.53}, {"charges": "+1/0", "above_valence_band_eV": 3.51, "below_conduction_band_eV": 1.38}, {"charges": "0/-1", "above_valence_band_eV": 4.38, "below_conduction_band_eV": 0.5}], "formation_energy_with_fermi_level_at_valence_band_top_eV": {"+3": -5.38, "+2": -2.77, "+1": 0.59, "0": 4.1, "-1": 8.48, "-2": 13.73}, "formation_energy_with_fermi_level_in_mid_gap_eV": 1.95, "growth_for_these_energies": {"chemical_potentials_from_elements_at_0_K_eV": {"Hf": -0.47, "K": -0.02}, "in_equilibrium_with": ["solid KH from the Materials Project", "solid HfH₂ from the Materials Project"]}, "unpaired_electrons": {"+3": 0, "+2": 1, "+1": 2, "0": null, "-1": 2}, "capture_of_a_carrier": {"charge_before": 2, "captures": "hole", "zero_phonon_line_eV": 2.61, "relaxation_energy_eV": 0.46, "mean_phonon_energy_meV": 137, "huang_rhys_factor": null, "classical_barrier_to_nonradiative_capture_eV": 2.51, "emission_peak_if_radiative_eV": 2.15, "emission_width_at_300_K_eV": 0.59}}, "ground_state": {"method": "r²SCAN", "program": "our DFT code", "energy_above_hull_meV_per_atom": 0, "magnetic_order": "none"}, "notes_on_the_results": {"notes": ["Aligned by the mean electrostatic potential, HSE06's valence-band top lies 0.40 eV below r²SCAN's, and its conduction-band bottom 0.26 eV above r²SCAN's, whose gap is 4.23 eV with the supercell's settings. These values leave out spin–orbit coupling, which narrows the ground state's gap by 0.10 eV. Unless it is said below, a deep level stays put while those edges move, so its depth changes by that edge's shift.", "At a charge of +3, it has 9 H at 2.06 to 2.13 Å, where K had 9 H at 2.64 to 2.73 Å, and 9 H atoms have moved 0.6 to 0.7 Å towards the defect's site. At a charge of +2, with one unpaired electron and 61% of the atoms' spin on one Hf, it has 9 H at 2.12 to 2.28 Å, where K had 9 H at 2.64 to 2.73 Å. At a charge of +1, with two unpaired electrons and 54% of the atoms' spin on one Hf, it has 8 H at 2.05 to 2.32 Å, where K had 9 H at 2.64 to 2.73 Å (of which 1 H is now 2.85 Å away), and lies 0.3 Å off the site. At a charge of 0, with three unpaired electrons and 64% of the atoms' spin on one Hf, it has 6 H at 1.98 to 2.30 Å, where K had 9 H at 2.64 to 2.73 Å (of which 3 H are now 3.45 to 3.56 Å away), and lies 1.0 Å off the site. At a charge of −1, with two unpaired electrons and 62% of the atoms' spin on one Hf, it has 6 H at 1.97 to 2.23 Å, where K had 9 H at 2.64 to 2.73 Å (of which 3 H are now 3.54 to 3.68 Å away), and lies 1.0 Å off the site.", "By these energies the crystal can't form from H₂ at 1000 K and 1 bar (−0.71 eV for H), so the growth that needs the least of that gas is taken, whether or not it is the best.", "At a charge of +2 the defect can capture a hole from the valence-band top, which frees 2.61 eV. The atoms then move, by 1.8 amu^½ Å in mass-weighted distance, and give 0.46 eV to phonons, so the emission peaks at 2.15 eV. Of that relaxation, 0.26 eV is the correction for the cell's size, mostly for the ions' polarisation beyond it. The motion and its forces are only those within the cell. By the forces that set off that motion, the phonons' mean energy is 137 meV, and so the Huang–Rhys factor is 3.4. That makes the band 0.59 eV wide at half its height in the cold, and 0.59 eV at 300 K. The two states' parabolas cross 2.5 eV up, which is the classical barrier to capture without light. Any error in HSE06's gap passes into these energies. Stiff modes rule the phonons' mean energy, and far softer ones the atoms' motion, so that Huang–Rhys factor can't be trusted. This isn't the light of a transition within Hf's own d or f shells, which wasn't calculated. The hole is taken from its band's edge, though by this method it first traps itself in this crystal, by 0.85 eV, which would lower the zero-phonon line by as much. In our tests in GaN, this method's emission peaks were 0.15 to 0.9 eV too low.", "Where Hf has a partly filled d or f shell, its levels are less sure, since r²SCAN misplaces such a shell. The spin isn't settled, since with one unpaired electron the charge of 0 lies only about 0.09 eV higher than with three.", "With the Fermi level at the valence-band top, the formation energy is 19.66 eV at a charge of −3. By these runs that charge is never stable, and in a larger cell the defect may not keep it.", "With the Fermi level less than 1.79 eV above the valence-band top its energy is below zero, so it would form until it had pushed the Fermi level back.", "At a charge of −2, where it isn't stable, the last carriers may be the band's own, which only so small a cell holds near the defect. The size correction reaches 2.5 eV, so the energy at a charge of +3 is less sure. The charge +1 is stable by only 0.07 eV, which is within this method's error, so it may not be stable at all. Each charge's spin was chosen at a k-point that splits degenerate levels, and in PBEsol unless another came close there, so a higher one may be the true one. Only the nearest neighbours are listed, so longer bonds may be left out. HSE06 often makes so wide a gap too narrow, by a few tenths of an eV or, in the widest, by over 2 eV, so levels may lie further from one edge or both than is given, and one just inside the true gap may be missed. The edges' error also passes into the formation energies of charged states, and of those with a shallow or localised carrier."], "on_the_method": {"known_error": "This sort of defect wasn't checked systematically, but donors' levels deeper than 0.1 eV were 0.4 eV from measured ones on average, and anion vacancies' 0.6 eV; formation energies were 0.5 eV off for Schottky and Frenkel pairs, nearly all in halides, and a like calculation of neutral oxygen vacancies was 0.8 eV off."}}, "run_times": {"this_property": ["Our DFT code, r²SCAN single point (9 atoms, 112 k-points): 7 s on 4 vCPUs (Intel Xeon).", "Our DFT code, HSE06 single point with band energies (9 atoms, 54 k-points, bands at 4 k-points): 17 s on 16 vCPUs (Intel Xeon).", "Our DFT code, r²SCAN single point with band energies (9 atoms, 225 k-points, bands at 4 k-points): 13 s on 4 vCPUs (Intel Xeon).", "Our DFT code, r²SCAN DFPT Γ-point phonons, permittivity and Born charges with their ground state (9 atoms, 112 k-points, further k-points of its own for the field's response): 12 s on 16 vCPUs (Intel Xeon).", "pydefect, finite-size charge corrections, 34 runs: 1 to 3 s each on 4 vCPUs, summing to 74 s.", "Its runs, timed or not, include those on the perfect crystal, and any on an element, but not those behind its hull of competing phases."]}}